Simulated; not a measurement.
{"formula": "NaAu(IO3)4", "space_group": "P1", "property": "point defect", "of": {"defect": "Na vacancy"}, "method": {"name": "r²SCAN supercell at one k-point, searched from several starting structures in PBEsol, corrected for its size, and set against HSE06's band edges", "program": "VASP 6.6.1, with our DFT code for the band edges and the permittivity, and pydefect 0.10.1 for the correction", "known_error": "This sort of defect wasn't checked systematically, but donors' levels deeper than 0.1 eV were 0.4 eV from measured ones on average, and anion vacancies' 0.6 eV, and localised holes were up to 0.8 eV too deep; formation energies were 0.5 eV off for Schottky and Frenkel pairs, nearly all in halides, and a like calculation of neutral oxygen vacancies was 0.8 eV off."}, "notes": ["Charges from +1 to −1 were calculated, in a supercell of 72 atoms whose images lie 10.4 Å apart. There, at one mean-value k-point, away from Γ, VASP relaxed seven defect structures with PBEsol, and then, with r²SCAN, the best at each charge that the defect held. A relaxation stops, often at its first step in the second functional, once it is predicted to gain under 4 meV more in the first or 8 meV in the second, and that gain is counted. One that runs out of steps may have up to 50 meV left. The size correction (after Kumagai and Oba) uses a static permittivity of 7.1 to 10.3 by axis.", "The remaining notes are on the crystal's structure and ground state.", "A real form can lie above another if it is made at high pressure or temperature. DFT can also misrank two forms, as r²SCAN puts rutile above anatase, and hcp Co above bcc.", "In our tests on compounds of Rh, Ir, Pd, Pt or Au with oxygen or a halogen, the gap in r²SCAN was typically 30 to 50% narrower than HSE06's, which may itself be too wide."], "caution": "Some of these results are doubtful; see the notes after them.", "structure": {"cell": {"a": 5.56, "b": 7.022, "c": 8.223, "alpha": 106.17, "beta": 95.71, "gamma": 110.17}, "sites": [["Na", "1a", -0.0083, -0.007, 0.0094], ["Au", "1a", 0.2297, 0.0044, 0.464], ["I", "1a", 0.3263, 0.6311, 0.1607], ["I", "1a", 0.331, 0.7065, 0.6967], ["I", "1a", 0.6397, 0.3518, 0.8476], ["I", "1a", 0.708, 0.3058, 0.3309], ["O", "1a", 0.0369, 0.382, 0.0881], ["O", "1a", 0.089, 0.7833, 0.5749], ["O", "1a", 0.1112, 0.7863, 0.2296], ["O", "1a", 0.1803, 0.7228, 0.8811], ["O", "1a", 0.3134, 0.233, 0.691], ["O", "1a", 0.3508, 0.2209, 0.3452], ["O", "1a", 0.4657, 0.6452, 0.3725], ["O", "1a", 0.4893, 0.3127, 0.0283], ["O", "1a", 0.6051, 0.9645, 0.7715], ["O", "1a", 0.6492, 0.6214, 0.8821], ["O", "1a", 0.7081, 0.046, 0.221], ["O", "1a", 0.8456, 0.3395, 0.5509]], "relaxed_in": "r²SCAN", "starting_structure": "a measured one from the Crystallography Open Database"}, "values": {"host_band_gap_eV": 3.6, "stable_charges": [1, 0, -1], "transition_levels": [{"charges": "+1/0", "above_valence_band_eV": null, "below_conduction_band_eV": null}, {"charges": "0/-1", "above_valence_band_eV": 1.07, "below_conduction_band_eV": 2.52, "kind": "hole localised at the defect"}], "formation_energy_with_fermi_level_at_valence_band_top_eV": {"+1": 1.54, "0": 1.82, "-1": 2.9}, "formation_energy_with_fermi_level_in_mid_gap_eV": 1.1, "growth_for_these_energies": {"chemical_potentials_from_elements_at_0_K_eV": {"Na": -3.9}, "in_equilibrium_with": ["solid Au₂O₃ from the Materials Project", "solid NaIO₃ from the Materials Project"]}, "unpaired_electrons": {"+1": 0, "0": 1, "-1": 0}, "capture_of_a_carrier": {"charge_before": 0, "captures": "electron", "zero_phonon_line_eV": 2.52, "relaxation_energy_eV": 1.15, "mean_phonon_energy_meV": 41, "huang_rhys_factor": 27.9, "classical_barrier_to_nonradiative_capture_eV": 0.41, "emission_peak_if_radiative_eV": 1.37, "emission_width_at_300_K_eV": 0.63}}, "ground_state": {"method": "r²SCAN", "program": "our DFT code", "energy_above_hull_meV_per_atom": 7, "magnetic_order": "none"}, "notes_on_the_results": {"notes": ["Aligned by the mean electrostatic potential, HSE06's valence-band top lies 0.65 eV below r²SCAN's, and its conduction-band bottom 0.41 eV above r²SCAN's, whose gap is 2.53 eV with the supercell's settings. These values leave out spin–orbit coupling, which hardly changes the ground state's gap. Unless it is said below, a deep level stays put while those edges move, so its depth changes by that edge's shift.", "The level (+1/0) isn't settled, since if the localised hole comes out too deep, it comes out too near the valence band. The crossing (+1/−1) doesn't depend on that, and lies 0.68 eV above the valence-band top. At the level (0/−1) the hole is localised on a pair of O that were 2.60 Å apart. Its energy is taken from the orbital that it empties, in the distorted cell with that orbital filled, since r²SCAN would spread it out, and moves with the valence-band top from r²SCAN to HSE06.", "At a charge of −1, its 8 nearest O (at first 2.49 to 2.90 Å away) move by up to 0.2 Å outwards. At a charge of +1, its 8 nearest O (at first 2.49 to 2.90 Å away) move by up to 0.2 Å outwards and 0.6 Å inwards, and two O have formed a bond of 1.43 Å. At a charge of 0 the defect has the localised hole. It is shared by two O, which close from 2.60 to 2.32 Å and hold 45% and 36% of its orbital. Another bond of 2.60 Å, between one I and one O, shortens by 0.29 Å.", "By these energies the crystal can't form from I₂ and O₂ at 1000 K and 1 bar (−1.06 eV for I and −1.10 eV for O), so the growth that needs the least of those gases is taken, whether or not it is the best.", "At a charge of 0 the defect can capture an electron from the conduction-band bottom, which frees 2.52 eV. The atoms then move, by 6.3 amu^½ Å in mass-weighted distance, and give 1.15 eV to phonons, so the emission peaks at 1.37 eV. Of that relaxation, 0.25 eV is the correction for the cell's size, mostly for the ions' polarisation beyond it. The motion and its forces are only those within the cell. By the forces that set off that motion, the phonons' mean energy is 41 meV, and so the Huang–Rhys factor is 28. That makes the band 0.51 eV wide at half its height in the cold, and 0.63 eV at 300 K. The two states' parabolas cross 0.41 eV up, which is the classical barrier to capture without light. Any error in HSE06's gap passes into these energies. Stiff modes rule the phonons' mean energy, so the Huang–Rhys factor is a lower bound. The electron is taken from its band's edge, though by this method it first traps itself in this crystal, by 0.87 eV, which would lower the zero-phonon line by as much. In our tests in GaN, this method's emission peaks were 0.15 to 0.9 eV too low.", "By this method a hole also traps itself in the perfect crystal, by 0.58 eV, so no more than the rest of its depth binds it to the defect.", "These numbers aren't settled, and are only for information. Counted from the valence-band top, the runs put the level (+1/0) at 0.28 eV.", "With the Fermi level less than 0.70 eV below the conduction-band bottom its energy is below zero, so it would form until it had pushed the Fermi level back.", "HSE06 often makes so wide a gap too narrow, by a few tenths of an eV or, in the widest, by over 2 eV, so levels may lie further from one edge or both than is given, and one just inside the true gap may be missed. The edges' error also passes into the formation energies of charged states, and of those with a shallow or localised carrier.", "The remaining notes are on the crystal's structure and ground state.", "The crystal lies 7 meV per atom above another structure of this formula, a measured one (COD 4336341) in space group P2_1/c."]}, "run_times": {"this_property": ["Our DFT code, r²SCAN single point (18 atoms, 48 k-points): 43 s on 4 vCPUs (Intel Xeon).", "Our DFT code, HSE06 single point with band energies (18 atoms, 48 k-points, bands at 5 k-points): 3.5 min on 16 vCPUs (AMD EPYC).", "Our DFT code, r²SCAN single point with band energies (18 atoms, 72 k-points, bands at 4 k-points): 12 s on 16 vCPUs (AMD EPYC).", "Our DFT code, r²SCAN DFPT Γ-point phonons, permittivity and Born charges with their ground state (18 atoms, 60 k-points, further k-points of its own for the field's response): 1.8 min on 16 vCPUs (AMD EPYC).", "pydefect, finite-size charge corrections, 15 runs: 2 to 7 s each on 4 vCPUs (AMD EPYC), summing to 54 s.", "Its runs, timed or not, include those on the perfect crystal, and any on an element, but not those behind its hull of competing phases."]}}